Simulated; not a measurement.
{"formula": "Cs2YScSe4", "space_group": "P-3m1", "property": "spin–orbit splittings at the band edges", "method": {"name": "r²SCAN with spin–orbit coupling", "program": "dft", "known_error": "In our tests on 11 semiconductors with no atom heavier than tellurium, r²SCAN's split-off energies were typically 5% under the measured ones (in Carrier and Wei, arXiv:cond-mat/0403409), while its gaps are usually too narrow, and its spin splittings have had only one test against measurement (Sakano et al., arXiv:1205.3005)."}, "notes": ["The bands, and so the gap, were made self-consistent with spin–orbit coupling, with no atom moved.", "The crystal has an inversion, which with time reversal keeps every level twofold, so no band's spins are split.", "The remaining notes are on the crystal's structure and ground state.", "The gap in r²SCAN+rVV10 is typically 20 to 30% too narrow, by our tests."], "structure": {"cell": {"a": 4.116, "c": 16.515}, "sites": [["Cs", "2d", "1/3", "2/3", 0.2547], ["Y", "1a", 0, 0, 0], ["Sc", "1b", 0, 0, 0.5], ["Se", "2d", "1/3", "2/3", 0.5865], ["Se", "2d", "1/3", "2/3", 0.9034]], "relaxed_in": "r²SCAN+rVV10", "starting_structure": "a calculated one from the Open Quantum Materials Database"}, "values": {"r²SCAN_gap_without_the_coupling_eV": 1.93, "r²SCAN_gap_with_the_coupling_eV": 1.8, "valence_top_at": "Γ", "conduction_bottom_at": "M", "valence_spin_splitting_meV": 0, "valence_spin_splitting_coefficient_α_eV_Å": 0, "conduction_spin_splitting_meV": 0, "conduction_spin_splitting_coefficient_α_eV_Å": 0}, "ground_state": {"method": "r²SCAN+rVV10", "program": "dft", "energy_above_hull_meV_per_atom": 8, "magnetic_order": "none"}, "notes_on_the_results": {"notes": ["Without the coupling, neither edge is a threefold level that lies clear of the other bands, so no split-off energy is given."]}, "run_times": {"this_property": ["r²SCAN single point, 2 runs (8 atoms): 7 s (72 k-points) and 12 s (225 k-points) on 4 vCPUs (Intel Xeon).", "r²SCAN single point with band energies, 2 runs (8 atoms, 72 k-points): 8 s (bands at 11 k-points) and 14 s (bands at 59 k-points) on 4 vCPUs (Intel Xeon).", "r²SCAN+SOC single point with band energies (8 atoms, 72 k-points, with a search for the band edges over many further k-points): 8 s on 16 vCPUs (Intel Xeon).", "Together these used 4.9 vCPU-minutes."]}}